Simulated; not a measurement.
{"formula": "BaSc2Pt9", "space_group": "R-3m", "property": "optical response and colour of a metal", "method": {"name": "r²SCAN", "program": "dft", "known_error": "In our tests on 21 metals, its reflectance near 633 nm missed the measured one by 4 percentage points in the median, but by 19 to 28 in copper, TiN and AuAl₂, and in an earlier test by 38 in VN."}, "notes": ["The spectrum is that of independent particles, without local fields or spin–orbit coupling. The free electrons' damping isn't calculated, but taken as 0.1 eV. The transitions between bands are smeared by 0.1 eV, and their lifetimes, which would smooth peaks and dips, are left out.", "A reflectance is a flat surface's at normal incidence, and the colour is that of its mirror reflection in daylight. They and ε are means over polarisations. The film is free-standing and has that mean ε, and the sunlight is AM1.5G. The sphere is far smaller than the wavelength, and a value for a range is a mean over photon energy.", "The lowest plasmon is taken as the first energy at which ε₁ rises through zero with an ε₂ under 2, or under 5 if that zero is sharp. The strongest peak of energy loss can lie far higher. Over 8 eV ε₁ often grazes zero, so the plasmon can be many eV wide, and another zero could have counted. Its energy hasn't been tested against measurement."], "values": {"unscreened_plasma_energy_of_free_electrons_eV": 3.49, "least_unscreened_plasma_energy_over_polarisations_eV": 2.54, "polarisation_of_plasmon_and_onset": "across c", "lowest_plasmon_eV": 21.07, "interband_onset_eV": null, "reflectance_percent": {"450 nm": 60, "550 nm": 62, "633 nm": 66, "650 nm": 66}, "permittivity_at_633_nm": {"ε1": -9.1, "ε2": 28}, "interband_ε2": {"0.5 eV": 65, "0.75 eV": 49, "1 eV": 47, "1.25 eV": 46, "1.5 eV": 41, "2 eV": 27, "3 eV": 15, "5 eV": 5.5}, "plasmonic_quality_−ε1/ε2_at_633_nm": 0.32, "colour_CIELAB": {"L*": 83, "a*": 2, "b*": 2, "C*": 3}, "sunlight_absorbed_by_an_opaque_piece_percent": 36, "daylight_through_a_10_nm_film_percent": 18, "width_of_hyperbolic_range_eV": 0.0, "absorption_of_a_small_sphere_in_water_um2_per_um3": {"400 to 700 nm": 13, "700 to 1350 nm": 3.7}, "mean_interband_ε2_from_800_to_2500_nm": 48}, "structure": {"cell": {"a": 5.409, "c": 25.98}, "sites": [["Ba", "3a", 0, 0, 0], ["Sc", "6c", 0, 0, 0.1441], ["Pt", "3b", 0, 0, 0.5], ["Pt", "6c", 0, 0, 0.3323], ["Pt", "18h", 0.1635, 0.8365, 0.2454]], "relaxed_in": "r²SCAN", "starting_structure": "a guess, made by putting other elements into a known structure and scaling its cell"}, "ground_state": {"method": "r²SCAN", "program": "dft", "energy_above_hull_meV_per_atom": 195, "magnetic_order": "none"}, "notes_on_the_results": {"notes": ["The free electrons' plasma energy is 3.49 eV (3.9 across c and 2.5 along c). The plasmon is given for light polarised across c, where the crystal conducts best. That polarisation's ε₁ first rises through zero at 1.20 eV, but with an ε₂ of 31 that is too damped to count as a plasmon. The lowest zero that is sharp, or has little loss, is the plasmon at 21.07 eV.", "For light polarised across c, the ε₂ of the transitions between bands is already over 1 at 0.3 eV, the lowest energy that is looked at, so no onset is given. A clear window, in which it stays under 1 just above the plasmon, is looked for only where the plasmon lies under 5 eV.", "At 633 nm, depending on the polarisation, it reflects 63% across c and 72% along c, a contrast of 9 points.", "The absorption of a small sphere of it in water has no strong, clear peak between 0.5 and 5 eV, but rises to 89 μm² per μm³ by 5 eV. The sphere's plasmon needs ε₁ near −3.5 and a small ε₂.", "From 0.37 eV to 1.20 eV, ε₁ is negative for one polarisation and positive for another, and that is the widest of several such stretches. But to count as hyperbolic it has to be larger in size than ε₂ in both, and no such range is 0.05 eV wide. Within that stretch it comes nearest at 0.55 eV, where ε is −41 + 73i across c and 29 + 49i along c."]}, "run_times": {"this_property": ["r²SCAN single point with independent-particle optics (12 atoms, 256 k-points, 224 bands, k·p interpolation between the k-points): 2.2 min on 4 vCPUs (AMD EPYC)."]}}